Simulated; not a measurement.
{"material": "amorphous Al₀.₅Si₀.₅O₁.₂₇N₀.₃₂ on monolayer MoSe₂", "family": "amorphous insulators on monolayer channels", "design": {"channel": "MoSe2", "host": "Si", "guest": "Al", "share": 0.5, "nitrogen": 0.2}, "what": "one periodic stack of amorphous Al₀.₅Si₀.₅O₁.₂₇N₀.₃₂ and monolayer MoSe₂, with two interfaces", "formula": "Al28Mo12H8N18O75Se24Si28", "method": "A stack is periodic, with one perfect trigonal prismatic sheet of 12 formula units between the two faces of a film of the insulator. The film was melted and quenched alone by the learned potential PET-MAD, with every mass set to 25 u, and four hydrogens on each face, which extra anions balance (two H₂O in an oxide). Restraints kept it within 21 Å, the anions apart, and each hydrogen on an anion near its face. That potential, with D3's dispersion, laid the sheet on the film and set the stack's height. Then r²SCAN+rVV10 relaxed its atoms for up to about eight steps at Γ, and r²SCAN at one other k-point lined up the sheet and the film's middle by the potentials at their atoms. The insulator's edges are medians over 6 cells of the glass alone, which PET-MAD quenched and r²SCAN relaxed. They are from PBE0 with 1/ε∞ of exact exchange, in one snapshot of PET-MAD's zero-point and 300 K vibrations. The sheet is cut from the 2H crystal, as r²SCAN+rVV10 relaxes that. Its edges are the free sheet's in HSE06, each moved as spin–orbit coupling moves r²SCAN's. The code is our DFT code, but for the crystal, the spin–orbit shifts and the glass's ε∞, which are VASP's.", "check_against_measurements": {"summary": "This method failed its check, against 20 barriers for holes by photoemission on MoS₂ and WS₂ of one or more layers. A change of insulator was 1.31 eV off (root mean square), where 0.5 was allowed and predicting no change gives 1.28. The values were 1.0 eV off, and the worst, one each of TiO₂ and ZnO, 2.5 eV. Three changes of channel on silica were 0.95 eV off, against 0.57. Six conduction edges by internal photoemission were from 0.4 eV too low to 1.4 eV too high. These figures are from before hydrogen was tethered to the anions in the melt. The channel's gap, which the barrier for electrons subtracts, is unchecked, as are the density, the permittivity and the bonds.", "properties": {}}, "caveats": ["The barriers rest on the dipoles of the film's faces, which the potential and the assumed amount of hydrogen set, and the standard errors leave that out. The potential feels no long-range field, and nothing keeps a film unpolarised. So a stack's barriers are for the film's middle, between faces whose own can differ by 2 eV. An insulator that is grown on a sheet may meet it quite differently, and its screening of the sheet's gap isn't included.", "A stack has a gap if r²SCAN gives it over 0.3 eV at its one k-point. The others are averaged in, and the mean is unsound if they are the majority.", "By our own rule, a cell is partly crystallised if its cations' strongest Bragg peak is over half a perfect crystal's. Glassy ones have 0.15 to 0.4 of it, and some lie between.", "The hybrid's gaps of these glasses can miss those of real films by about 2 eV either way. Silica's is 9.9 eV against a measured 8.9 (Afanas'ev and Stesmans, 2000).", "The quick quench leaves defects in some films, such as molecules of water, or silicon with under four anions."], "this_stack": {"electron_barrier_ev": 1.41, "hole_barrier_ev": 3.682, "r2scan_gap_at_one_k_point_ev": 1.993}, "mean_of_all_stacks": {"electron_barrier_ev": 1.979, "hole_barrier_ev": 3.114, "percent_with_a_gap": 93.75}, "partly_crystallised": false, "strongest_bragg_peak_of_the_cations": 0.142, "closest_pair_across_without_hydrogen": {"atoms": "Se–O", "angstrom": 2.89}, "hydrogens_on_no_anion": 0, "oxygens_with_two_or_more_hydrogens": 2, "silicons_with_under_four_anions": 1, "quench_ps": 14.1, "structure_from_learned_potential": {"lattice_angstrom": [[11.46, 0.0, 0.0], [-5.73, 9.924, 0.0], [0.0, 0.0, 25.034]], "sites_fractional": [["Mo", 0.1623, 0.6754, 0.0685], ["Se", 0.8281, 0.3423, 0.0014], ["Se", 0.8283, 0.3412, 0.1334], ["Mo", 0.3303, 0.0073, 0.0674], ["Se", 0.994, 0.6763, 0.0046], ["Se", 0.9954, 0.6748, 0.1352], ["Mo", 0.1625, 0.1742, 0.0677], ["Se", 0.8281, 0.8406, 0.0025], ["Se", 0.8278, 0.8415, 0.1348], ["Mo", 0.3291, 0.5082, 0.0684], ["Se", 0.9952, 0.1735, 0.0016], ["Se", 0.9961, 0.176, 0.1335], ["Mo", 0.4955, 0.8404, 0.0682], ["Se", 0.1626, 0.5091, 0.0017], ["Se", 0.1606, 0.5073, 0.1332], ["Mo", 0.4951, 0.3402, 0.0683], ["Se", 0.1616, 0.0069, 0.0018], ["Se", 0.166, 0.0092, 0.1332], ["Mo", 0.661, 0.6741, 0.0688], ["Se", 0.3293, 0.3415, 0.0017], ["Se", 0.3282, 0.3409, 0.1342], ["Mo", 0.8285, 0.0077, 0.0683], ["Se", 0.4954, 0.6737, 0.0025], ["Se", 0.494, 0.6737, 0.1349], ["Mo", 0.6617, 0.1738, 0.0677], ["Se", 0.3289, 0.8401, 0.0015], ["Se", 0.3292, 0.8413, 0.1345], ["Mo", 0.8273, 0.508, 0.0689], ["Se", 0.4958, 0.1745, 0.0014], ["Se", 0.4955, 0.1733, 0.1341], ["Mo", 0.9954, 0.8425, 0.0692], ["Se", 0.6615, 0.5081, 0.0025], ["Se", 0.6603, 0.5067, 0.1349], ["Mo", 0.9945, 0.3412, 0.0672], ["Se", 0.6625, 0.0068, 0.0021], ["Se", 0.6617, 0.0079, 0.1341], ["O", 0.5699, 0.4926, 0.8389], ["Si", 0.073, 0.1624, 0.6024], ["Al", 0.3127, 0.1488, 0.3087], ["Si", 0.5164, 0.9066, 0.753], ["Al", 0.6832, 0.7347, 0.3112], ["Al", 0.9673, 0.8553, 0.7946], ["O", 0.3378, 0.499, 0.8304], ["Al", 0.8566, 0.4194, 0.3884], ["O", 0.4609, 0.3568, 0.646], ["Si", 0.2512, 0.3803, 0.5364], ["O", 0.219, 0.8464, 0.3616], ["O", 0.7408, 0.8933, 0.2825], ["Si", 0.3481, 0.4036, 0.4332], ["Si", 0.613, 0.4439, 0.6265], ["O", 0.127, 0.2817, 0.65], ["Si", 0.096, 0.9353, 0.4788], ["O", 0.9612, 0.5285, 0.4366], ["Si", 0.1192, 0.6775, 0.8421], ["O", 0.266, 0.6984, 0.8571], ["O", 0.1795, 0.6352, 0.6563], ["O", 0.1126, 0.0522, 0.4403], ["O", 0.7257, 0.072, 0.4406], ["O", 0.8312, 0.9073, 0.4659], ["N", 0.3502, 0.529, 0.6609], ["Al", 0.5393, 0.3225, 0.4036], ["Si", 0.6962, 0.9145, 0.464], ["Al", 0.6875, 0.8116, 0.8377], ["O", 0.426, 0.4876, 0.543], ["O", 0.2373, 0.9398, 0.4821], ["N", 0.844, 0.3578, 0.7354], ["O", 0.222, 0.359, 0.4743], ["Al", 0.1389, 0.4541, 0.6402], ["O", 0.5554, 0.8113, 0.7877], ["O", 0.3623, 0.8571, 0.5538], ["O", 0.532, 0.7103, 0.593], ["N", 0.6813, 0.277, 0.4125], ["N", 0.9286, 0.1267, 0.7295], ["Si", 0.4715, 0.6811, 0.3781], ["O", 0.1178, 0.4192, 0.7174], ["O", 0.1861, 0.4465, 0.3194], ["Si", 0.1989, 0.8498, 0.2954], ["Al", 0.7929, 0.064, 0.2778], ["Al", 0.0406, 0.2977, 0.3381], ["O", 0.469, 0.8245, 0.6905], ["N", 0.7018, 0.3351, 0.2907], ["N", 0.7267, 0.3951, 0.6271], ["Al", 0.7978, 0.1822, 0.7451], ["O", 0.0883, 0.293, 0.7982], ["O", 0.2759, 0.0504, 0.7627], ["Si", 0.999, 0.8862, 0.5953], ["O", 0.2876, 0.2943, 0.3859], ["O", 0.3681, 0.7324, 0.3586], ["O", 0.3022, 0.6338, 0.7644], ["Si", 0.5575, 0.4946, 0.5048], ["O", 0.7117, 0.5429, 0.7489], ["O", 0.1255, 0.6902, 0.5112], ["O", 0.6082, 0.0203, 0.6105], ["O", 0.1532, 0.0827, 0.3373], ["Si", 0.8515, 0.3392, 0.2728], ["Al", 0.1679, 0.5575, 0.264], ["O", 0.795, 0.7193, 0.8289], ["O", 0.4545, 0.1977, 0.3516], ["O", 0.7509, 0.6252, 0.2823], ["N", 0.7903, 0.2899, 0.5201], ["O", 0.2966, 0.5397, 0.2331], ["Al", 0.76, 0.4163, 0.5544], ["O", 0.4827, 0.9931, 0.3791], ["Si", 0.39, 0.574, 0.5948], ["O", 0.6134, 0.4453, 0.5561], ["O", 0.2022, 0.836, 0.7042], ["Al", 0.9036, 0.9721, 0.6921], ["O", 0.6895, 0.0864, 0.3263], ["O", 0.8111, 0.7603, 0.3682], ["N", 0.6423, 0.0402, 0.7221], ["Si", 0.137, 0.1505, 0.3903], ["N", 0.3297, 0.2469, 0.8362], ["O", 0.0466, 0.0234, 0.238], ["O", 0.5649, 0.009, 0.873], ["O", 0.5464, 0.0906, 0.5001], ["Si", 0.9812, 0.6306, 0.4833], ["O", 0.0669, 0.0465, 0.8044], ["O", 0.8647, 0.5509, 0.3456], ["O", 0.0225, 0.651, 0.8932], ["N", 0.6079, 0.8239, 0.4067], ["N", 0.8352, 0.2287, 0.8205], ["Si", 0.6859, 0.1875, 0.4699], ["Al", 0.8036, 0.7561, 0.4396], ["O", 0.0338, 0.2052, 0.3934], ["Si", 0.2702, 0.8241, 0.5023], ["N", 0.2346, 0.2511, 0.7317], ["O", 0.91, 0.3394, 0.3393], ["Al", 0.3262, 0.3578, 0.676], ["Si", 0.091, 0.2629, 0.7273], ["O", 0.4001, 0.56, 0.4222], ["Si", 0.1018, 0.7262, 0.6622], ["N", 0.0244, 0.0181, 0.6348], ["Si", 0.2307, 0.1542, 0.7861], ["Al", 0.8629, 0.4301, 0.6712], ["O", 0.9706, 0.1601, 0.2919], ["N", 0.4709, 0.3758, 0.4591], ["O", 0.61, 0.4593, 0.3604], ["Al", 0.3496, 0.486, 0.2885], ["O", 0.6738, 0.6303, 0.4793], ["N", 0.1085, 0.7997, 0.8058], ["Al", 0.889, 0.2717, 0.5702], ["N", 0.5048, 0.6199, 0.3224], ["Al", 0.1728, 0.4724, 0.788], ["O", 0.9563, 0.1703, 0.5692], ["O", 0.0574, 0.9546, 0.5379], ["Al", 0.9465, 0.1224, 0.81], ["O", 0.9454, 0.6155, 0.6819], ["O", 0.2992, 0.0046, 0.2758], ["Si", 0.8727, 0.3942, 0.8006], ["Si", 0.3463, 0.8456, 0.388], ["N", 0.899, 0.831, 0.7264], ["O", 0.5451, 0.7302, 0.8772], ["O", 0.3439, 0.3141, 0.2751], ["O", 0.0432, 0.5134, 0.8128], ["Si", 0.7213, 0.5538, 0.8124], ["Si", 0.2415, 0.8971, 0.7642], ["Al", 0.691, 0.7531, 0.6163], ["O", 0.0433, 0.8179, 0.2902], ["Si", 0.4083, 0.4068, 0.836], ["Si", 0.6187, 0.9538, 0.6639], ["O", 0.3391, 0.803, 0.4498], ["O", 0.2096, 0.7277, 0.2692], ["O", 0.6234, 0.8977, 0.519], ["Si", 0.7116, 0.4794, 0.3134], ["O", 0.8696, 0.5709, 0.5281], ["Al", 0.6002, 0.179, 0.3405], ["O", 0.9889, 0.4657, 0.2505], ["Al", 0.3272, 0.6568, 0.6962], ["O", 0.9735, 0.7727, 0.4588], ["O", 0.727, 0.8958, 0.6592], ["O", 0.3876, 0.9077, 0.7774], ["O", 0.2099, 0.2373, 0.5649], ["O", 0.8058, 0.2012, 0.2401], ["Al", 0.629, 0.9803, 0.3805], ["Al", 0.5337, 0.9689, 0.5468], ["Al", 0.4078, 0.6871, 0.8326], ["O", 0.0768, 0.804, 0.6137], ["O", 0.8243, 0.9691, 0.8355], ["O", 0.8402, 0.788, 0.5882], ["N", 0.2252, 0.491, 0.5712], ["Al", 0.8145, 0.6609, 0.7021], ["O", 0.7956, 0.4677, 0.8304], ["O", 0.9596, 0.3872, 0.6243], ["O", 0.6774, 0.6034, 0.6501], ["Al", 0.9045, 0.7148, 0.3255], ["H", 0.0172, 0.1132, 0.2768], ["H", 0.3321, 0.3031, 0.2366], ["H", 0.9752, 0.9756, 0.2125], ["H", 0.0483, 0.9521, 0.2594], ["H", 0.5533, 0.9291, 0.8911], ["H", 0.9926, 0.5689, 0.9129], ["H", 0.7588, 0.1783, 0.8472], ["H", 0.4759, 0.9975, 0.8708]]}, "structure_after_r2scan": {"lattice_angstrom": [[11.46, 0.0, 0.0], [-5.73, 9.924, 0.0], [0.0, 0.0, 25.034]], "sites_fractional": [["Mo", 0.1732, 0.7334, 0.0639], ["Se", 0.8416, 0.4009, 0.9977], ["Se", 0.8395, 0.3985, 0.1301], ["Mo", 0.3421, 0.0662, 0.0626], ["Se", 0.0069, 0.7364, 0.9992], ["Se", 0.0077, 0.7334, 0.1315], ["Mo", 0.1748, 0.2333, 0.0628], ["Se", 0.8404, 0.899, 0.998], ["Se", 0.8391, 0.8994, 0.1305], ["Mo", 0.3406, 0.5662, 0.0642], ["Se", 0.0069, 0.2328, 0.9971], ["Se", 0.0091, 0.2331, 0.1304], ["Mo", 0.506, 0.8975, 0.0639], ["Se", 0.174, 0.5663, 0.9978], ["Se", 0.1735, 0.5668, 0.13], ["Mo", 0.5076, 0.3988, 0.063], ["Se", 0.1734, 0.0653, 0.9969], ["Se", 0.1793, 0.0695, 0.1292], ["Mo", 0.6724, 0.732, 0.0643], ["Se", 0.3416, 0.4009, 0.9966], ["Se", 0.3413, 0.3987, 0.1296], ["Mo", 0.8412, 0.0666, 0.064], ["Se", 0.5066, 0.7321, 0.9978], ["Se", 0.5055, 0.7315, 0.1313], ["Mo", 0.6736, 0.2325, 0.0634], ["Se", 0.3401, 0.8979, 0.9966], ["Se", 0.3404, 0.8999, 0.1302], ["Mo", 0.8408, 0.5672, 0.0644], ["Se", 0.5082, 0.2329, 0.9963], ["Se", 0.5072, 0.2321, 0.1298], ["Mo", 0.008, 0.901, 0.0649], ["Se", 0.6749, 0.5673, 0.9974], ["Se", 0.6725, 0.5646, 0.1304], ["Mo", 0.0072, 0.3992, 0.064], ["Se", 0.6741, 0.0646, 0.9979], ["Se", 0.6724, 0.065, 0.1298], ["O", 0.5645, 0.4753, 0.8373], ["Si", 0.0728, 0.1497, 0.6029], ["Al", 0.3117, 0.1356, 0.3087], ["Si", 0.5128, 0.8928, 0.7548], ["Al", 0.6822, 0.7239, 0.3104], ["Al", 0.9652, 0.8398, 0.7959], ["O", 0.3316, 0.4822, 0.8304], ["Al", 0.8566, 0.4069, 0.3891], ["O", 0.455, 0.3433, 0.6465], ["Si", 0.248, 0.3669, 0.5364], ["O", 0.2158, 0.831, 0.3622], ["O", 0.7398, 0.8835, 0.2832], ["Si", 0.3469, 0.3903, 0.4337], ["Si", 0.608, 0.4294, 0.6278], ["O", 0.1303, 0.2697, 0.6501], ["Si", 0.0931, 0.9211, 0.4793], ["O", 0.961, 0.5149, 0.4378], ["Si", 0.113, 0.6609, 0.8448], ["O", 0.2591, 0.6795, 0.8588], ["O", 0.1767, 0.621, 0.6573], ["O", 0.1093, 0.0381, 0.4408], ["O", 0.7236, 0.0588, 0.4414], ["O", 0.8284, 0.8933, 0.4672], ["N", 0.3459, 0.5154, 0.662], ["Al", 0.5363, 0.3087, 0.4043], ["Si", 0.6935, 0.9011, 0.4647], ["Al", 0.6826, 0.7951, 0.8393], ["O", 0.4235, 0.4752, 0.5432], ["O", 0.2351, 0.927, 0.4832], ["N", 0.8412, 0.3433, 0.7365], ["O", 0.2201, 0.3476, 0.4742], ["Al", 0.1369, 0.4388, 0.6419], ["O", 0.5513, 0.798, 0.7898], ["O", 0.3604, 0.844, 0.5547], ["O", 0.5287, 0.6959, 0.594], ["N", 0.6804, 0.2649, 0.4134], ["N", 0.9247, 0.1123, 0.7312], ["Si", 0.4706, 0.6681, 0.3783], ["O", 0.1152, 0.4034, 0.7192], ["O", 0.1865, 0.4353, 0.3194], ["Si", 0.1978, 0.8362, 0.2958], ["Al", 0.7911, 0.054, 0.2782], ["Al", 0.0411, 0.2863, 0.3374], ["O", 0.4666, 0.8104, 0.6921], ["N", 0.7029, 0.3258, 0.2922], ["N", 0.7222, 0.3808, 0.6284], ["Al", 0.7943, 0.1679, 0.7467], ["O", 0.0833, 0.2783, 0.8007], ["O", 0.2693, 0.0343, 0.7644], ["Si", 0.9977, 0.8731, 0.5965], ["O", 0.287, 0.2796, 0.3869], ["O", 0.3655, 0.7179, 0.3597], ["O", 0.2986, 0.6204, 0.7657], ["Si", 0.5548, 0.4812, 0.5057], ["O", 0.7113, 0.529, 0.7491], ["O", 0.1217, 0.6783, 0.5135], ["O", 0.6052, 0.0059, 0.612], ["O", 0.1522, 0.0691, 0.3377], ["Si", 0.8514, 0.329, 0.273], ["Al", 0.168, 0.5456, 0.2626], ["O", 0.7915, 0.7046, 0.8293], ["O", 0.4541, 0.185, 0.3517], ["O", 0.7498, 0.6133, 0.2835], ["N", 0.7889, 0.2773, 0.5213], ["O", 0.2959, 0.5267, 0.2324], ["Al", 0.7566, 0.4026, 0.5556], ["O", 0.4788, 0.9782, 0.3811], ["Si", 0.3865, 0.5595, 0.5959], ["O", 0.6102, 0.4322, 0.5572], ["O", 0.1979, 0.8206, 0.706], ["Al", 0.9026, 0.9589, 0.6934], ["O", 0.687, 0.0748, 0.3273], ["O", 0.8099, 0.7496, 0.3689], ["N", 0.6393, 0.0258, 0.7237], ["Si", 0.1357, 0.1371, 0.3906], ["N", 0.3229, 0.23, 0.839], ["O", 0.0424, 0.0087, 0.2383], ["O", 0.5596, 0.9986, 0.8684], ["O", 0.5454, 0.078, 0.5011], ["Si", 0.9787, 0.617, 0.4843], ["O", 0.0607, 0.0306, 0.8063], ["O", 0.8626, 0.5397, 0.3477], ["O", 0.0132, 0.6331, 0.8947], ["N", 0.6052, 0.8113, 0.4077], ["N", 0.8307, 0.2145, 0.822], ["Si", 0.6847, 0.175, 0.4706], ["Al", 0.8007, 0.743, 0.44], ["O", 0.0337, 0.1934, 0.393], ["Si", 0.2673, 0.8107, 0.5035], ["N", 0.2296, 0.2355, 0.7339], ["O", 0.9099, 0.3276, 0.3398], ["Al", 0.3184, 0.3413, 0.6771], ["Si", 0.0867, 0.2479, 0.7316], ["O", 0.4004, 0.5468, 0.4226], ["Si", 0.0995, 0.7123, 0.6633], ["N", 0.0242, 0.0059, 0.6357], ["Si", 0.2255, 0.1385, 0.7885], ["Al", 0.8593, 0.4159, 0.6723], ["O", 0.9695, 0.1484, 0.2915], ["N", 0.468, 0.3609, 0.4606], ["O", 0.6077, 0.4467, 0.3619], ["Al", 0.3495, 0.4752, 0.2879], ["O", 0.671, 0.617, 0.48], ["N", 0.1043, 0.7839, 0.8077], ["Al", 0.8893, 0.2599, 0.5707], ["N", 0.5044, 0.6088, 0.3224], ["Al", 0.1704, 0.4594, 0.7902], ["O", 0.9541, 0.1568, 0.5709], ["O", 0.0528, 0.9387, 0.5384], ["Al", 0.9397, 0.107, 0.813], ["O", 0.9426, 0.6016, 0.6823], ["O", 0.298, 0.9912, 0.2767], ["Si", 0.8685, 0.3799, 0.8018], ["Si", 0.3431, 0.8305, 0.389], ["N", 0.8975, 0.8174, 0.7275], ["O", 0.5398, 0.7031, 0.877], ["O", 0.3416, 0.3001, 0.2753], ["O", 0.0382, 0.4983, 0.814], ["Si", 0.7176, 0.5392, 0.8128], ["Si", 0.2372, 0.8818, 0.7661], ["Al", 0.6877, 0.7395, 0.6174], ["O", 0.0419, 0.8039, 0.2908], ["Si", 0.4026, 0.3904, 0.8369], ["Si", 0.6156, 0.9394, 0.6656], ["O", 0.3328, 0.7859, 0.4509], ["O", 0.21, 0.7155, 0.2693], ["O", 0.6214, 0.885, 0.52], ["Si", 0.7102, 0.4685, 0.315], ["O", 0.8654, 0.5568, 0.5286], ["Al", 0.6013, 0.17, 0.34], ["O", 0.9893, 0.454, 0.2509], ["Al", 0.3242, 0.6431, 0.6977], ["O", 0.9715, 0.7587, 0.4591], ["O", 0.7244, 0.8821, 0.6605], ["O", 0.3837, 0.894, 0.7784], ["O", 0.2064, 0.2223, 0.5636], ["O", 0.8032, 0.1906, 0.2406], ["Al", 0.6256, 0.9675, 0.381], ["Al", 0.5319, 0.9563, 0.5479], ["Al", 0.4037, 0.6721, 0.8345], ["O", 0.0772, 0.7924, 0.6148], ["O", 0.8164, 0.9547, 0.8383], ["O", 0.8386, 0.7736, 0.5911], ["N", 0.2221, 0.4759, 0.5725], ["Al", 0.8123, 0.6478, 0.7026], ["O", 0.792, 0.4539, 0.8313], ["O", 0.9569, 0.3723, 0.6259], ["O", 0.6721, 0.589, 0.6513], ["Al", 0.9037, 0.7033, 0.3266], ["H", 0.0143, 0.0993, 0.2759], ["H", 0.3208, 0.2858, 0.2374], ["H", 0.9697, 0.9605, 0.2131], ["H", 0.0456, 0.9382, 0.2596], ["H", 0.5743, 0.9573, 0.8996], ["H", 0.9657, 0.5456, 0.9116], ["H", 0.7527, 0.1643, 0.8481], ["H", 0.4819, 0.0062, 0.8777]]}, "definitions": "The barrier for holes is the channel's valence edge less the insulator's, and that for electrons is the insulator's conduction edge less the channel's. By our own rule, the glass's valence edge passes over one filled level for every 20 anions, which in oxides usually puts it 0.2 to 0.7 eV under the highest, and with nitrogen can put it further. Its conduction edge passes over up to as many empty levels that are spread over fewer than ten atoms.", "run_times": ["r²SCAN and HSE06 on the channel in our DFT code, 2 runs (3 to 12 atoms): 10 to 58 s each on 16 vCPUs (AMD EPYC).", "melt, quench and vibrations of the glass with PET-MAD, 6 runs (124 atoms): 2,225 to 3,241 s each on 4 vCPUs (AMD EPYC).", "r²SCAN relaxation of the glass in our DFT code, 6 runs (124 atoms): 115 to 308 s each on 16 vCPUs (AMD EPYC, Intel Xeon).", "levels of the glass in our DFT code, once with HSE06 and twice with dielectric-dependent PBE0, 6 runs (124 atoms): 202 to 381 s each on 16 vCPUs (AMD EPYC, Intel Xeon).", "melt and quench of the film with PET-MAD, 16 runs (157 atoms): 2,456 to 3,215 s each on 4 vCPUs (AMD EPYC).", "relaxation of the sheet on the film with PET-MAD and D3, 16 runs (193 atoms): 375 to 791 s each on 4 vCPUs (AMD EPYC).", "r²SCAN+rVV10 relaxation of the stack in our DFT code, 16 runs (193 atoms): 83 to 189 s each on 16 vCPUs (AMD EPYC, Intel Xeon)."]}